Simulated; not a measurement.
{"formula": "V2AlC", "space_group": "P6_3/mmc", "property": "sound speeds, the Debye temperature, and rough estimates of the thermal conductivity", "method": {"name": "Christoffel's equation for sound, starting from the crystal as relaxed in r²SCAN", "program": "dft", "run_in": "r²SCAN", "by_quantity": ["Debye temperature, longitudinal speed of sound, transverse speed of sound: r²SCAN, from the elastic constants"], "in_general": "The elastic constants, from strained cells in the ground state's own method, give the speeds and the Debye temperature. Cahill's model gives the conductivity of a glass, and Slack's formula a rough one for the crystal, with no scattering calculated and the anharmonicity guessed from Poisson's ratio. In our test on 51 measured crystals, with r²SCAN's elastic constants, Slack's was typically off by a factor of 2.6, either way. The ground state's own program gives the stresses. Our own scripts fit the elastic constants to them, and apply the published formulas."}, "values": {"longitudinal_sound_speed_of_a_polycrystal_in_km/s": 8.66, "shear_sound_speed_of_a_polycrystal_in_km/s": 5.29, "Debye_mean_of_the_sound_speeds_in_km/s": 5.84, "highest_sound_speed_in_any_direction_in_km/s": 8.87, "lowest_sound_speed_in_any_direction_in_km/s": 4.92, "acoustic_impedance_of_a_polycrystal_in_MRayl": 42.8, "Debye_temperature_from_the_elastic_constants_in_K": 763, "least_lattice_thermal_conductivity_at_300_K_by_Cahill's_model_in_W/(m_K)": 1.48, "lattice_thermal_conductivity_at_300_K_by_Slack's_formula_in_W/(m_K)": null}, "structure": {"cell": {"a": 2.885, "c": 13.116}, "sites": [["V", "4f", "1/3", "2/3", 0.5856], ["Al", "2c", "1/3", "2/3", 0.25], ["C", "2a", 0, 0, 0]], "relaxed_in": "r²SCAN", "starting_structure": "a calculated one from the Materials Project"}, "notes_on_the_results": {"notes": ["Sound, from the elastic constants by the DFT code's r²SCAN: in a polycrystal 8.66 km/s lengthwise and 5.29 in shear, from a bulk modulus of 186 GPa, a shear modulus of 139 GPa and a density of 4.95 g/cm³. Its acoustic impedance is 42.8 MRayl.", "The three waves' speeds in km/s are 8.46, 5.66 and 5.19 along a; 8.38, 5.66 and 5.66 along c. Over all directions they range from 4.92 to 8.87.", "Debye temperature: 763 K, from a mean speed of 5.84 km/s, which is over the single crystal's directions and weights the slowest waves most.", "Cahill's model gives 1.48 W/(m K) at 300 K for the conductivity that its lattice would have as a glass, which is roughly the least that it could have.", "In r²SCAN it is a metal, whose electrons carry and scatter heat, so Slack's estimate is left out."]}, "run_times": {"this_calculation": ["r²SCAN relaxation in a fixed cell for the elastic constants, 2 runs (8 atoms, 3,174 k-points, 3 steps): 52 to 62 s each on 4 vCPUs (Intel Xeon 6975P-C).", "r²SCAN relaxation in a fixed cell for the elastic constants, 2 runs (8 atoms, 3,174 k-points, 4 steps): 39 to 41 s each on one H100 GPU.", "Together these used 7.6 vCPU-minutes and 80 s of an H100."]}}